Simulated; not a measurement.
{"formula": "Sr2MgRhO6", "space_group": "I4/m", "property": "quasiparticle band gap", "method": {"name": "G₀W₀ from HSE06, without phonons or spin–orbit coupling", "program": "VASP 6.6.1", "known_error": "We have no test on such magnets, and in our tests on 15 magnetic insulators of 3d metals, G₀W₀ from HSE06 was within 0.45 eV of the measured gap, mostly an optical one, in five of divalent manganese, and 0.8 to 1.8 eV too wide in the others, but in one more, which r²SCAN leaves nearly without a gap, it was 1.1 eV too narrow."}, "notes": ["The remaining notes are on the crystal's structure and ground state.", "r²SCAN can choose the wrong magnetic order, or give one to a crystal that really has none."], "caution": "The crystal's structure or ground state is in some doubt; see the notes after the results.", "values": {"band_gap_eV": null}, "structure": {"cell": {"a": 5.534, "c": 7.922}, "sites": [["Sr", "4d", 0, 0.5, 0.25], ["Mg", "2a", 0, 0, 0], ["Rh", "2b", 0, 0, 0.5], ["O", "4e", 0, 0, 0.2576], ["O", "8h", 0.2241, 0.2914, 0]], "relaxed_in": "r²SCAN", "starting_structure": "a calculated one from the Alexandria database"}, "ground_state": {"method": "r²SCAN", "program": "our DFT code", "energy_above_hull_meV_per_atom": 0, "band_gap_eV": 0.29, "magnetic_order": "antiferromagnetic"}, "notes_on_the_results": {"notes": ["G₀W₀ gives no result, since VASP's run in HSE06 ended with no gap, and so would screen the crystal as a metal. The ground state has a gap, so that run settled in another state.", "The remaining notes are on the crystal's structure and ground state.", "Without a U, the gap in r²SCAN of a compound with moments on an open d shell can be several times too narrow.", "The ground state leaves out spin–orbit coupling, which is strong on Rh, and can change or remove the moments, and with them the order and any gap."]}, "run_times": {"this_property": ["Our DFT code, HSE06 single point (20 atoms, 32 k-points, spin-polarised): 21 s on 16 vCPUs (AMD EPYC)."]}}